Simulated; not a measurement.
{"step": "CH3CH* → CH3C* + H*", "face": "TiSi(210)", "about": "Part of a network of reactions for the thermal atomic layer deposition of TiSi on itself. The slab was cut from the crystal at rev-vdW-DF2's lattice (a = 6.520, b = 3.632, c = 4.994 Å), and is 8.2 Å thick, with its lowest 56% of atoms held and Si outermost. In rev-vdW-DF2 it had the lowest surface energy of 38 endings of 9 low-index faces that aren't polar, each in its smallest cell, at chemical potentials midway between those of the film's equilibria with its two neighbouring solids. In rev-vdW-DF2's tests of this slab with Cl, CO and an adatom, a finer k-mesh than the energies' moved an energy of adsorption by up to 0.005 eV (0.3%), a wider cell (where the site was the same) by 0.006 eV (0.4%), and more held layers by 0.03 eV (1.6%), where the percentages are of those energies' mean size.", "method": "Plane-wave PAW DFT in our DFT code. rev-vdW-DF2 made the structures and vibrations, from starts that learned potentials proposed, and r²SCAN+rVV10, optB88-vdW and RPBE are single points on those structures. optB88-vdW is close kin to rev-vdW-DF2, so their agreement shows little, and RPBE has no dispersion, so it binds large fragments too weakly. A star marks what is adsorbed. Each fragment is alone in its cell on a clean face, where a film that grows is crowded and rough. Energies are electronic, with no zero-point energy unless they say so. The slab is Ti32Si32, with its lowest 36 atoms held, in a cell of 0.97 nm² by 25 Å, with a dipole correction. Its k-mesh is 2×2 shifted for structures and 3×3 shifted for energies, which are extrapolated from a Gaussian smearing of 0.2 eV. Each energy had a search for lower electronic states. rev-vdW-DF2's also tested for a magnet, and the other methods have spin only where it found one. Wavenumbers are with the slab held still, so by the reduced mass the stretch of a bond to one of its atoms is too low, by up to about half where that atom is much the lighter. Reactants and products are each at their lowest found, and apart, from runs that aren't among those timed here. Atoms count as bonded within 1.22 times the sum of their covalent radii plus 0.1 Å, and hollows of different stacking aren't told apart.", "search": "The learned potential PET-MAD began 18 scans and 40 guesses with the bonds half made, and refined the lowest, which it also tried at 24 other places. Another learned potential climbed from 32 copies of the lowest tops. DFT tried 3 of the lowest paths, and a lower one may exist. Moves between sites and conformers are taken to be faster than the step. One calculator jumped between all these structures, which is the likely cause of any warning on its trajectory's energy.", "known_errors": ["Against 15 barriers of small molecules on Ru, Rh, Ir and NiAl, derived from measurements (three are those of functionals that match molecular beams, one of them RPBE), the mean absolute error was 0.41 eV (46% of the mean size) in rev-vdW-DF2, 0.50 (55%) in r²SCAN+rVV10, 0.35 (39%) in optB88-vdW and 0.16 (18%) in RPBE. On average rev-vdW-DF2 put the 7 from the gas 0.56 eV (77%) too low, the 5 splittings on the surface 0.29 eV (31%) too low and the 3 recombinations 0.28 eV (22%) too high. In rev-vdW-DF2, 29 differences between them of over 0.2 eV (0.87 on average) were 58% off, and 86% had the right sign. So rev-vdW-DF2 missed our pass mark (0.2 eV and 25%, with differences under 50% off and 85% right in sign). RPBE met it. Trends between faces are barely tested. No measured case had a halogen, a precursor or a large ligand, or was on Mo or a silicide.", "A random 162 steps were searched again on PET-MAD alone, about three times as hard and from another seed. In rev-vdW-DF2 its top was over 0.1 eV lower (about 14% of a typical barrier) in 24, and that much higher in 11. Only 10 of the lower ones were converged saddles that lead to the products, and those were at most 0.5 eV lower.", "As a test of the program alone, VASP made r²SCAN+rVV10 single points on the same structures for 1099 steps of smaller fragments without spin. Its barriers differed from our DFT code's by a mean 0.004 eV (0.6% of their mean size), and by at most 0.03."], "outcome": "The top is a saddle that was converged on DFT's forces, with a negative curvature along its mode. DFT relaxations from its two sides gave the structures before and after it. Those could stop at 0.05 eV/Å, so either may be a shelf and no true minimum.", "top_above_the_reactants_eV": {"rev-vdW-DF2": 0.91, "r²SCAN+rVV10": 0.99, "optB88-vdW": 0.96, "RPBE": 0.98, "range": "0.08 eV, 8% of their mean size (0.08 eV without RPBE)"}, "reaction_energy_eV": {"rev-vdW-DF2": 0.39, "r²SCAN+rVV10": 0.39, "optB88-vdW": 0.39, "RPBE": 0.47, "range": "0.08 eV, 20% of their mean size (0.00 eV without RPBE)", "signs": "agree"}, "rates": {"about": "By transition-state theory, at kT/h over the highest in free energy of the top and the two sides, with no tunnelling, diffusion or count of equivalent paths. Where two fragments meet, a constant is per site, and is to be multiplied by both coverages. The adsorbate's atoms vibrate harmonically on a rigid slab, with imaginary modes and those under 50 cm⁻¹ raised to that, which understates the entropy of what is loosely bound.", "°C": [200, 300, 400], "forward": {"rev-vdW-DF2_zero_point_change_to_the_top_eV": -0.15, "rev-vdW-DF2_prefactor_over_the_top_at_300_°C_per_s": "9.0e+12", "log10_rate_constant_per_s": {"rev-vdW-DF2": [4.8, 6.3, 7.4], "r²SCAN+rVV10": [4.0, 5.6, 6.8], "optB88-vdW": [4.3, 5.9, 7.0], "RPBE": [4.1, 5.7, 6.8], "range": [0.8, 0.7, 0.6], "range_without_RPBE": [0.8, 0.7, 0.6]}}, "backward": {"rev-vdW-DF2_zero_point_change_to_the_top_eV": -0.04, "rev-vdW-DF2_prefactor_over_the_top_at_300_°C_per_s": "1.0e+13", "log10_rate_constant_per_s": {"rev-vdW-DF2": [7.8, 8.8, 9.4], "r²SCAN+rVV10": [7.0, 8.1, 8.9], "optB88-vdW": [7.3, 8.4, 9.1], "RPBE": [8.0, 8.9, 9.6], "range": [1.0, 0.8, 0.7], "range_without_RPBE": [0.8, 0.7, 0.5]}}}, "in_rev-vdW-DF2": {"apart": {"CH3CH*": "C to 1 Si and 2 Ti; H to 1 Ti (×2); C to 1 Ti", "CH3C*": "C to 1 Si and 2 Ti; C to 1 Ti; H to 1 Ti", "H*": "H to 1 Si and 2 Ti"}, "along_the_path": {"before": {"eV_against_the_top_on_the_structures_mesh": -0.92, "parting_C1–H2_Å": 1.12, "bonded": "C to 1 Si and 2 Ti; H to 1 Ti (×2); C to 1 Ti"}, "top": {"eV_against_the_top_on_the_structures_mesh": 0.0, "parting_C1–H2_Å": 1.65, "bonded": "C to 1 Si and 2 Ti; H to 1 Ti (×2); C to 1 Ti"}, "after": {"eV_against_the_top_on_the_structures_mesh": -0.5, "parting_C1–H2_Å": 2.62, "bonded": "C to 1 Si and 2 Ti; H to 2 Ti; C to 1 Ti; H to 1 Ti"}}, "at_the_top": {"bonds_to_the_slab_Å": {"C1–Si(s)": [1.97], "C1–Ti(s)": [2.04, 2.15], "H2–Ti(s)": [1.77], "C3–Ti(s)": [2.51], "H4–Ti(s)": [2.09]}, "own_bonds_Å": {"C1–C3": 1.49, "C3–H4": 1.15, "C3–H5": 1.1, "C3–H6": 1.1}, "bader_charge_e": -1.38, "bader_charges_e": {"C1": -1.18, "H2": -0.2, "C3": -0.02, "H4": -0.05, "H5": 0.04, "H6": 0.04}, "work_function_eV": {"clean": 4.59, "with_it": 4.21}, "d_band_centre_of_the_bonded_atoms_when_clean_eV": 1.05, "largest_move_of_a_slab_atom_Å": 0.2, "wavenumbers_cm-1": "1011i 189 210 291 361 391 456 528 977 1011 1096 1329 1386 1484 1605 2431 2932 2992", "structure_Å": "C1 0.00 0.00 0.77; H2 0.51 -1.57 0.75; C3 -0.93 -0.03 1.94; H4 -2.00 0.31 1.69; H5 -0.64 0.66 2.75; H6 -1.06 -1.05 2.34; Ti(s) 1.08 -0.83 -0.75; Ti(s) -1.76 0.44 -0.38; Si(s) 0.46 1.77 0.04"}}, "run_times": ["a search for a fragment's poses with the learned potential PET-MAD (70 atoms): 101 s on 16 vCPUs (AMD EPYC).", "a search for a step's saddles with the learned potential PET-MAD (70 atoms): 347 s on 16 vCPUs (AMD EPYC).", "rev-vdW-DF2 search for a saddle and its ends in our DFT code, with the learned potential PET-MAD choosing the steps (70 atoms): 910 s on 16 vCPUs (Intel Xeon).", "rev-vdW-DF2 relaxation of a slab in our DFT code (64 atoms): 52 s on 16 vCPUs (Intel Xeon).", "rev-vdW-DF2 single point on a slab in our DFT code, with a search for lower electronic states, 3 runs (64 to 70 atoms): 60 to 227 s each on 16 vCPUs (AMD EPYC, Intel Xeon).", "r²SCAN+rVV10 single point on a slab in our DFT code, with a search for lower electronic states, 2 runs (64 to 70 atoms): 93 to 346 s each on 16 vCPUs (AMD EPYC, Intel Xeon).", "optB88-vdW single point on a slab in our DFT code, with a search for lower electronic states, 2 runs (64 to 70 atoms): 45 to 72 s each on 16 vCPUs (AMD EPYC, Intel Xeon).", "RPBE single point on a slab in our DFT code, with a search for lower electronic states, 2 runs (64 to 70 atoms): 32 to 95 s each on 16 vCPUs (Intel Xeon).", "searches for saddles and their ends with a learned potential, and not DFT (70 atoms): 25 s on one shared H100.", "rev-vdW-DF2 force constants of an adsorbate by finite differences in our DFT code (70 atoms): 391 s on 16 vCPUs (AMD EPYC)."]}